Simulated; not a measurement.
{"series": "dissociative adsorption, as the reaction changes (crystal: Si; face: (001)-2×1; cover of the other sites: none; at the two atoms of one dimer (bare Si and bare Sb))", "what_changes": "the reaction", "about": "These values are gathered from the members' own records, and the series may have further members that aren't given here. A pair of members is compared in the methods that have both. The methods disagree on it if two put it in opposite orders, each by more than any stated margin, and it's otherwise too close to tell if one is within that margin. Signs are counted likewise. A percentage is null where the mean size is within the margin. Agreement between methods doesn't show that they're right.", "quantities": [{"quantity": "the barrier from the lowest earlier minimum on the surface to the saddle, in eV", "methods_and_checks": ["Plane-wave PAW DFT on slabs in the DFT code, with no zero-point terms. A learned potential proposed the structures, r²SCAN+rVV10 converged them, and any other method is a single point on those. This sort of step missed our check against measurements. Against 3 measured activation energies of hydrides' and HCl's sticking on Si(001) and Ge(001), with zero-point terms added and the lowest of our mechanisms for each, r²SCAN+rVV10 was off by 0.33 eV on average (98% of their mean size), and too low in each. On the same structures the error was 0.26 eV (77%) in HSE06-D3(BJ), 0.21 eV (62%) in rev-vdW-DF2, 0.19 eV (57%) in RPBE. An apparent activation energy of sticking is only a rough measure of the saddle's energy from the gas. RPBE has no dispersion term, so can put a state that dispersion binds, as it does a large adsorbed molecule, far too high. The methods' agreement is therefore also counted without it."], "members": [{"member": "AsH₃(g) → AsH₂* + H*", "note": "Its own record lists a doubt. Its reaction energy is for the product in which AsH₂ goes to the Sb atom and H to the Si atom, and its other values are for a path on which AsH₂ goes to the Si atom and H to the Sb atom. The program warned of one of its states in HSE06-D3(BJ).", "r²SCAN+rVV10": 1.22, "HSE06-D3(BJ)": 1.36, "rev-vdW-DF2": 1.09, "RPBE": 1.11}, {"member": "BH₃(g) → BH₂* + H*", "note": "Its own record lists a doubt.", "r²SCAN+rVV10": 1.61, "HSE06-D3(BJ)": 1.62, "rev-vdW-DF2": 1.4, "RPBE": 1.44}, {"member": "GeH₄(g) → GeH₃* + H*", "note": "Its own record says why its value may be off, so it's left out here."}, {"member": "PH₃(g) → PH₂* + H*", "note": "Its own record lists a doubt. Its reaction energy is for the product in which PH₂ goes to the Sb atom and H to the Si atom, and its other values are for a path on which PH₂ goes to the Si atom and H to the Sb atom. The program warned of one of its states in HSE06-D3(BJ).", "r²SCAN+rVV10": 1.45, "HSE06-D3(BJ)": 1.57, "rev-vdW-DF2": 1.3, "RPBE": 1.32}, {"member": "SiH₂Cl₂(g) → SiHCl₂* + H*", "note": "Only a part of the step has a saddle."}, {"member": "SiH₃CH₃(g) → SiH₂CH₃* + H*", "note": "The program warned of one of its states in HSE06-D3(BJ).", "r²SCAN+rVV10": 0.69, "HSE06-D3(BJ)": 0.73, "rev-vdW-DF2": 0.7, "RPBE": 0.64}, {"member": "SiH₄(g) → SiH₃* + H*", "note": "Only a part of the step has a saddle."}, {"member": "Si₂H₆(g) → Si₂H₅* + H*", "note": "Only a part of the step has a saddle."}], "agreement": {"margin": 0.03, "all methods but RPBE": {"on_each_member's_sign": {"agree": 4, "disagree": 0}, "on_each_pair's_order": {"agree": 6, "disagree": 0}}, "all methods": {"on_each_member's_sign": {"agree": 4, "disagree": 0}, "on_each_pair's_order": {"agree": 6, "disagree": 0}}, "HSE06-D3(BJ) against r²SCAN+rVV10": {"on_each_member's_sign": {"agree": 4, "disagree": 0}, "on_each_pair's_order": {"agree": 6, "disagree": 0}, "mean_difference": 0.0775, "mean_absolute_difference_as_percent_of_the_mean_size": 6.2, "mean_absolute_difference_in_changes_between_members_as_percent_of_their_mean_size": 15.7}, "rev-vdW-DF2 against r²SCAN+rVV10": {"on_each_member's_sign": {"agree": 4, "disagree": 0}, "on_each_pair's_order": {"agree": 6, "disagree": 0}, "mean_difference": -0.12, "mean_absolute_difference_as_percent_of_the_mean_size": 10.1, "mean_absolute_difference_in_changes_between_members_as_percent_of_their_mean_size": 22.7}, "RPBE against r²SCAN+rVV10": {"on_each_member's_sign": {"agree": 4, "disagree": 0}, "on_each_pair's_order": {"agree": 6, "disagree": 0}, "mean_difference": -0.115, "mean_absolute_difference_as_percent_of_the_mean_size": 9.3, "mean_absolute_difference_in_changes_between_members_as_percent_of_their_mean_size": 12.7}}}, {"quantity": "the largest rise on the whole way from the reactants to the products, any desorption included, in eV", "methods_and_checks": ["Plane-wave PAW DFT on slabs in the DFT code, with no zero-point terms. A learned potential proposed the structures, r²SCAN+rVV10 converged them, and any other method is a single point on those. This sort of step missed our check against measurements. Against 3 measured activation energies of hydrides' and HCl's sticking on Si(001) and Ge(001), with zero-point terms added and the lowest of our mechanisms for each, r²SCAN+rVV10 was off by 0.33 eV on average (98% of their mean size), and too low in each. On the same structures the error was 0.26 eV (77%) in HSE06-D3(BJ), 0.21 eV (62%) in rev-vdW-DF2, 0.19 eV (57%) in RPBE. An apparent activation energy of sticking is only a rough measure of the saddle's energy from the gas. RPBE has no dispersion term, so can put a state that dispersion binds, as it does a large adsorbed molecule, far too high. The methods' agreement is therefore also counted without it."], "members": [{"member": "AsH₃(g) → AsH₂* + H*", "note": "Its own record lists a doubt. Its reaction energy is for the product in which AsH₂ goes to the Sb atom and H to the Si atom, and its other values are for a path on which AsH₂ goes to the Si atom and H to the Sb atom. The program warned of one of its states in HSE06-D3(BJ).", "r²SCAN+rVV10": 1.22, "HSE06-D3(BJ)": 1.36, "rev-vdW-DF2": 1.09, "RPBE": 1.11}, {"member": "BH₃(g) → BH₂* + H*", "note": "Its own record lists a doubt.", "r²SCAN+rVV10": 1.61, "HSE06-D3(BJ)": 1.62, "rev-vdW-DF2": 1.4, "RPBE": 1.44}, {"member": "GeH₄(g) → GeH₃* + H*", "note": "Its own record says why its value may be off, so it's left out here."}, {"member": "PH₃(g) → PH₂* + H*", "note": "Its own record lists a doubt. Its reaction energy is for the product in which PH₂ goes to the Sb atom and H to the Si atom, and its other values are for a path on which PH₂ goes to the Si atom and H to the Sb atom. The program warned of one of its states in HSE06-D3(BJ).", "r²SCAN+rVV10": 1.45, "HSE06-D3(BJ)": 1.57, "rev-vdW-DF2": 1.3, "RPBE": 1.32}, {"member": "SiH₂Cl₂(g) → SiHCl₂* + H*", "note": "Only a part of the step has a saddle."}, {"member": "SiH₃CH₃(g) → SiH₂CH₃* + H*", "note": "The program warned of one of its states in HSE06-D3(BJ).", "r²SCAN+rVV10": 0.69, "HSE06-D3(BJ)": 0.73, "rev-vdW-DF2": 0.7, "RPBE": 0.75}, {"member": "SiH₄(g) → SiH₃* + H*", "note": "Only a part of the step has a saddle."}, {"member": "Si₂H₆(g) → Si₂H₅* + H*", "note": "Only a part of the step has a saddle."}], "agreement": {"margin": 0.03, "all methods but RPBE": {"on_each_member's_sign": {"agree": 4, "disagree": 0}, "on_each_pair's_order": {"agree": 6, "disagree": 0}}, "all methods": {"on_each_member's_sign": {"agree": 4, "disagree": 0}, "on_each_pair's_order": {"agree": 6, "disagree": 0}}, "HSE06-D3(BJ) against r²SCAN+rVV10": {"on_each_member's_sign": {"agree": 4, "disagree": 0}, "on_each_pair's_order": {"agree": 6, "disagree": 0}, "mean_difference": 0.0775, "mean_absolute_difference_as_percent_of_the_mean_size": 6.2, "mean_absolute_difference_in_changes_between_members_as_percent_of_their_mean_size": 15.7}, "rev-vdW-DF2 against r²SCAN+rVV10": {"on_each_member's_sign": {"agree": 4, "disagree": 0}, "on_each_pair's_order": {"agree": 6, "disagree": 0}, "mean_difference": -0.12, "mean_absolute_difference_as_percent_of_the_mean_size": 10.1, "mean_absolute_difference_in_changes_between_members_as_percent_of_their_mean_size": 22.7}, "RPBE against r²SCAN+rVV10": {"on_each_member's_sign": {"agree": 4, "disagree": 0}, "on_each_pair's_order": {"agree": 6, "disagree": 0}, "mean_difference": -0.0875, "mean_absolute_difference_as_percent_of_the_mean_size": 9.5, "mean_absolute_difference_in_changes_between_members_as_percent_of_their_mean_size": 23.7}}}, {"quantity": "the saddle's energy from the gas, in eV", "methods_and_checks": ["Plane-wave PAW DFT on slabs in the DFT code, with no zero-point terms. A learned potential proposed the structures, r²SCAN+rVV10 converged them, and any other method is a single point on those. This sort of step missed our check against measurements. Against 3 measured activation energies of hydrides' and HCl's sticking on Si(001) and Ge(001), with zero-point terms added and the lowest of our mechanisms for each, r²SCAN+rVV10 was off by 0.33 eV on average (98% of their mean size), and too low in each. On the same structures the error was 0.26 eV (77%) in HSE06-D3(BJ), 0.21 eV (62%) in rev-vdW-DF2, 0.19 eV (57%) in RPBE. An apparent activation energy of sticking is only a rough measure of the saddle's energy from the gas. RPBE has no dispersion term, so can put a state that dispersion binds, as it does a large adsorbed molecule, far too high. The methods' agreement is therefore also counted without it."], "members": [{"member": "AsH₃(g) → AsH₂* + H*", "note": "Its own record lists a doubt. Its reaction energy is for the product in which AsH₂ goes to the Sb atom and H to the Si atom, and its other values are for a path on which AsH₂ goes to the Si atom and H to the Sb atom. The program warned of one of its states in HSE06-D3(BJ).", "r²SCAN+rVV10": 0.28, "HSE06-D3(BJ)": 0.2, "rev-vdW-DF2": 0.3, "RPBE": 0.75}, {"member": "BH₃(g) → BH₂* + H*", "note": "Its own record lists a doubt.", "r²SCAN+rVV10": -0.62, "HSE06-D3(BJ)": -0.58, "rev-vdW-DF2": -0.59, "RPBE": -0.23}, {"member": "GeH₄(g) → GeH₃* + H*", "note": "Its own record says why its value may be off, so it's left out here."}, {"member": "PH₃(g) → PH₂* + H*", "note": "Its own record lists a doubt. Its reaction energy is for the product in which PH₂ goes to the Sb atom and H to the Si atom, and its other values are for a path on which PH₂ goes to the Si atom and H to the Sb atom. The program warned of one of its states in HSE06-D3(BJ).", "r²SCAN+rVV10": 0.22, "HSE06-D3(BJ)": 0.2, "rev-vdW-DF2": 0.24, "RPBE": 0.69}, {"member": "SiH₂Cl₂(g) → SiHCl₂* + H*", "note": "Only a part of the step has a saddle."}, {"member": "SiH₃CH₃(g) → SiH₂CH₃* + H*", "note": "The program warned of one of its states in HSE06-D3(BJ).", "r²SCAN+rVV10": 0.28, "HSE06-D3(BJ)": 0.24, "rev-vdW-DF2": 0.26, "RPBE": 0.75}, {"member": "SiH₄(g) → SiH₃* + H*", "note": "Only a part of the step has a saddle."}, {"member": "Si₂H₆(g) → Si₂H₅* + H*", "note": "Only a part of the step has a saddle."}], "agreement": {"margin": 0.03, "all methods but RPBE": {"on_each_member's_sign": {"agree": 4, "disagree": 0}, "on_each_pair's_order": {"agree": 3, "disagree": 1, "too_close_to_tell": 2}}, "all methods": {"on_each_member's_sign": {"agree": 4, "disagree": 0}, "on_each_pair's_order": {"agree": 3, "disagree": 1, "too_close_to_tell": 2}}, "HSE06-D3(BJ) against r²SCAN+rVV10": {"on_each_member's_sign": {"agree": 4, "disagree": 0}, "on_each_pair's_order": {"agree": 4, "disagree": 0, "too_close_to_tell": 2}, "mean_difference": -0.025, "mean_absolute_difference_as_percent_of_the_mean_size": 12.9, "mean_absolute_difference_in_changes_between_members_as_percent_of_their_mean_size": 13.8}, "rev-vdW-DF2 against r²SCAN+rVV10": {"on_each_member's_sign": {"agree": 4, "disagree": 0}, "on_each_pair's_order": {"agree": 4, "disagree": 0, "too_close_to_tell": 2}, "mean_difference": 0.0125, "mean_absolute_difference_as_percent_of_the_mean_size": 6.4, "mean_absolute_difference_in_changes_between_members_as_percent_of_their_mean_size": 5.4}, "RPBE against r²SCAN+rVV10": {"on_each_member's_sign": {"agree": 4, "disagree": 0}, "on_each_pair's_order": {"agree": 5, "disagree": 0, "too_close_to_tell": 1}, "mean_difference": 0.45, "mean_absolute_difference_as_percent_of_the_mean_size": 128.6, "mean_absolute_difference_in_changes_between_members_as_percent_of_their_mean_size": 8.7}}}, {"quantity": "the adsorption energy, in eV", "methods_and_checks": ["Plane-wave PAW DFT on slabs in the DFT code, with no zero-point terms. A learned potential proposed the structures, r²SCAN+rVV10 converged them, and any other method is a single point on those. This sort of step missed our check against measurements. Against 3 measured activation energies of hydrides' and HCl's sticking on Si(001) and Ge(001), with zero-point terms added and the lowest of our mechanisms for each, r²SCAN+rVV10 was off by 0.33 eV on average (98% of their mean size), and too low in each. On the same structures the error was 0.26 eV (77%) in HSE06-D3(BJ), 0.21 eV (62%) in rev-vdW-DF2, 0.19 eV (57%) in RPBE. An apparent activation energy of sticking is only a rough measure of the saddle's energy from the gas. RPBE has no dispersion term, so can put a state that dispersion binds, as it does a large adsorbed molecule, far too high. The methods' agreement is therefore also counted without it."], "members": [{"member": "AsH₃(g) → AsH₂* + H*", "note": "Its own record lists a doubt. Its reaction energy is for the product in which AsH₂ goes to the Sb atom and H to the Si atom, and its other values are for a path on which AsH₂ goes to the Si atom and H to the Sb atom.", "r²SCAN+rVV10": -0.94, "HSE06-D3(BJ)": -1.16, "rev-vdW-DF2": -0.79, "RPBE": -0.35}, {"member": "BH₃(g) → BH₂* + H*", "note": "Its own record lists a doubt.", "r²SCAN+rVV10": -2.23, "HSE06-D3(BJ)": -2.2, "rev-vdW-DF2": -1.99, "RPBE": -1.67}, {"member": "GeH₄(g) → GeH₃* + H*", "note": "Its own record lists a doubt. On a finer k-mesh, r²SCAN+rVV10 gives -0.38 eV. Its reaction energy is for the product in which GeH₃ goes to the Sb atom and H to the Si atom, and its other values are for a path on which GeH₃ goes to the Si atom and H to the Sb atom. The program warned of one of its states in HSE06-D3(BJ).", "r²SCAN+rVV10": -0.3, "HSE06-D3(BJ)": -0.34, "rev-vdW-DF2": -0.35, "RPBE": 0.08}, {"member": "PH₃(g) → PH₂* + H*", "note": "Its own record lists a doubt. Its reaction energy is for the product in which PH₂ goes to the Sb atom and H to the Si atom, and its other values are for a path on which PH₂ goes to the Si atom and H to the Sb atom.", "r²SCAN+rVV10": -1.23, "HSE06-D3(BJ)": -1.38, "rev-vdW-DF2": -1.07, "RPBE": -0.63}, {"member": "SiH₂Cl₂(g) → SiHCl₂* + H*", "note": "Its own record lists a doubt. In one of its states a bare dimer is flat, and the methods disagree on what that costs.", "r²SCAN+rVV10": -0.49, "HSE06-D3(BJ)": -0.66, "rev-vdW-DF2": -0.49, "RPBE": 0.17}, {"member": "SiH₃CH₃(g) → SiH₂CH₃* + H*", "note": "The program warned of one of its states in HSE06-D3(BJ).", "r²SCAN+rVV10": -0.42, "HSE06-D3(BJ)": -0.49, "rev-vdW-DF2": -0.45, "RPBE": 0.12}, {"member": "SiH₄(g) → SiH₃* + H*", "note": "Its own record lists a doubt. The program warned of one of its states in HSE06-D3(BJ).", "r²SCAN+rVV10": -0.22, "HSE06-D3(BJ)": -0.28, "rev-vdW-DF2": -0.28, "RPBE": 0.17}, {"member": "Si₂H₆(g) → Si₂H₅* + H*", "note": "Its own record lists a doubt.", "r²SCAN+rVV10": -0.63, "HSE06-D3(BJ)": -0.83, "rev-vdW-DF2": -0.6, "RPBE": 0.14}], "agreement": {"margin": 0.03, "all methods but RPBE": {"on_each_member's_sign": {"agree": 8, "disagree": 0}, "on_each_pair's_order": {"agree": 28, "disagree": 0}}, "all methods": {"on_each_member's_sign": {"agree": 3, "disagree": 5}, "on_each_pair's_order": {"agree": 20, "disagree": 4, "too_close_to_tell": 4}}, "HSE06-D3(BJ) against r²SCAN+rVV10": {"on_each_member's_sign": {"agree": 8, "disagree": 0}, "on_each_pair's_order": {"agree": 28, "disagree": 0}, "mean_difference": -0.11, "mean_absolute_difference_as_percent_of_the_mean_size": 14.6, "mean_absolute_difference_in_changes_between_members_as_percent_of_their_mean_size": 14.5}, "rev-vdW-DF2 against r²SCAN+rVV10": {"on_each_member's_sign": {"agree": 8, "disagree": 0}, "on_each_pair's_order": {"agree": 28, "disagree": 0}, "mean_difference": 0.055, "mean_absolute_difference_as_percent_of_the_mean_size": 11.1, "mean_absolute_difference_in_changes_between_members_as_percent_of_their_mean_size": 18.2}, "RPBE against r²SCAN+rVV10": {"on_each_member's_sign": {"agree": 3, "disagree": 5}, "on_each_pair's_order": {"agree": 20, "disagree": 4, "too_close_to_tell": 4}, "mean_difference": 0.561, "mean_absolute_difference_as_percent_of_the_mean_size": 69.5, "mean_absolute_difference_in_changes_between_members_as_percent_of_their_mean_size": 21.0}}}, {"quantity": "the reaction energy, in eV", "methods_and_checks": ["Plane-wave PAW DFT on slabs in the DFT code, with no zero-point terms. A learned potential proposed the structures, r²SCAN+rVV10 converged them, and any other method is a single point on those. This sort of step missed our check against measurements. Against 3 measured activation energies of hydrides' and HCl's sticking on Si(001) and Ge(001), with zero-point terms added and the lowest of our mechanisms for each, r²SCAN+rVV10 was off by 0.33 eV on average (98% of their mean size), and too low in each. On the same structures the error was 0.26 eV (77%) in HSE06-D3(BJ), 0.21 eV (62%) in rev-vdW-DF2, 0.19 eV (57%) in RPBE. An apparent activation energy of sticking is only a rough measure of the saddle's energy from the gas. RPBE has no dispersion term, so can put a state that dispersion binds, as it does a large adsorbed molecule, far too high. The methods' agreement is therefore also counted without it."], "members": [{"member": "AsH₃(g) → AsH₂* + H*", "note": "Its own record lists a doubt. Its reaction energy is for the product in which AsH₂ goes to the Sb atom and H to the Si atom, and its other values are for a path on which AsH₂ goes to the Si atom and H to the Sb atom.", "r²SCAN+rVV10": -0.99, "HSE06-D3(BJ)": -1.12, "rev-vdW-DF2": -0.86, "RPBE": -0.47}, {"member": "BH₃(g) → BH₂* + H*", "note": "Other bonds changed too, so its value isn't this step's."}, {"member": "GeH₄(g) → GeH₃* + H*", "note": "Its own record lists a doubt. On a finer k-mesh, r²SCAN+rVV10 gives -1.0 eV. Its reaction energy is for the product in which GeH₃ goes to the Sb atom and H to the Si atom, and its other values are for a path on which GeH₃ goes to the Si atom and H to the Sb atom. The program warned of one of its states in HSE06-D3(BJ).", "r²SCAN+rVV10": -0.92, "HSE06-D3(BJ)": -1.02, "rev-vdW-DF2": -0.85, "RPBE": -0.46}, {"member": "PH₃(g) → PH₂* + H*", "note": "Its own record lists a doubt. Its reaction energy is for the product in which PH₂ goes to the Sb atom and H to the Si atom, and its other values are for a path on which PH₂ goes to the Si atom and H to the Sb atom.", "r²SCAN+rVV10": -0.74, "HSE06-D3(BJ)": -0.84, "rev-vdW-DF2": -0.61, "RPBE": -0.24}, {"member": "SiH₂Cl₂(g) → SiHCl₂* + H*", "note": "Its own record lists a doubt. In one of its states a bare dimer is flat, and the methods disagree on what that costs.", "r²SCAN+rVV10": -0.85, "HSE06-D3(BJ)": -1.07, "rev-vdW-DF2": -0.75, "RPBE": -0.06}, {"member": "SiH₃CH₃(g) → SiH₂CH₃* + H*", "note": "The program warned of one of its states in HSE06-D3(BJ).", "r²SCAN+rVV10": -0.9, "HSE06-D3(BJ)": -1.01, "rev-vdW-DF2": -0.81, "RPBE": -0.36}, {"member": "SiH₄(g) → SiH₃* + H*", "note": "Its own record lists a doubt. The program warned of one of its states in HSE06-D3(BJ).", "r²SCAN+rVV10": -0.77, "HSE06-D3(BJ)": -0.86, "rev-vdW-DF2": -0.68, "RPBE": -0.31}, {"member": "Si₂H₆(g) → Si₂H₅* + H*", "note": "Its own record lists a doubt.", "r²SCAN+rVV10": -1.03, "HSE06-D3(BJ)": -1.27, "rev-vdW-DF2": -0.91, "RPBE": -0.26}], "agreement": {"margin": 0.03, "all methods but RPBE": {"on_each_member's_sign": {"agree": 7, "disagree": 0}, "on_each_pair's_order": {"agree": 16, "disagree": 2, "too_close_to_tell": 3}}, "all methods": {"on_each_member's_sign": {"agree": 7, "disagree": 0}, "on_each_pair's_order": {"agree": 9, "disagree": 8, "too_close_to_tell": 4}}, "HSE06-D3(BJ) against r²SCAN+rVV10": {"on_each_member's_sign": {"agree": 7, "disagree": 0}, "on_each_pair's_order": {"agree": 17, "disagree": 2, "too_close_to_tell": 2}, "mean_difference": -0.141, "mean_absolute_difference_as_percent_of_the_mean_size": 16.0, "mean_absolute_difference_in_changes_between_members_as_percent_of_their_mean_size": 52.2}, "rev-vdW-DF2 against r²SCAN+rVV10": {"on_each_member's_sign": {"agree": 7, "disagree": 0}, "on_each_pair's_order": {"agree": 18, "disagree": 0, "too_close_to_tell": 3}, "mean_difference": 0.104, "mean_absolute_difference_as_percent_of_the_mean_size": 11.8, "mean_absolute_difference_in_changes_between_members_as_percent_of_their_mean_size": 21.0}, "RPBE against r²SCAN+rVV10": {"on_each_member's_sign": {"agree": 7, "disagree": 0}, "on_each_pair's_order": {"agree": 11, "disagree": 6, "too_close_to_tell": 4}, "mean_difference": 0.577, "mean_absolute_difference_as_percent_of_the_mean_size": 65.2, "mean_absolute_difference_in_changes_between_members_as_percent_of_their_mean_size": 119.6}}}]}